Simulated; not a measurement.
{"formula": "HgCd2S3", "space_group": "Cmc2_1", "property": "point defect", "of": {"defect": "F on S's site", "site": ["S", "4a", 0, 0.1683, 0.6216]}, "method": {"name": "r²SCAN+rVV10 supercell at one k-point, searched from several starting structures in PBEsol, corrected for its size, and set against HSE06's band edges", "program": "VASP 6.6.1, with our DFT code for the band edges and the permittivity, and pydefect 0.10.1 for the correction"}, "notes": ["Charges from +1 to −1 were calculated, in a supercell of 48 atoms whose images lie 9.9 Å apart. There, at one mean-value k-point, away from Γ, VASP relaxed 13 defect structures with PBEsol, and then, with r²SCAN+rVV10, the best at each charge that the defect held. A relaxation stops, often at its first step in the second functional, once it is predicted to gain under 4 meV more in the first or 8 meV in the second, and that gain is counted. One that runs out of steps may have up to 50 meV left. The size correction (after Kumagai and Oba) uses a static permittivity of 11.0 to 12.2 by axis. Of two sites it is on the one that is lowest at a charge of +1, by 0.03 eV in PBEsol. Its other charges were started only there, and on another site its levels may differ.", "Only the nearest neighbours are listed, so longer bonds may be left out.", "The remaining notes are on the crystal's structure and ground state.", "Without spin–orbit coupling, a narrow gap in r²SCAN+rVV10 of a compound of Sb, Te, Hg or Tl can be too wide as well as too narrow."], "values": {"host_band_gap_eV": 1.61, "stable_charges": [1, -1], "transition_levels": [{"charges": "+1/-1", "above_valence_band_eV": 1.39, "below_conduction_band_eV": 0.23}], "formation_energy_with_fermi_level_at_valence_band_top_eV": {"+1": -0.18, "-1": 2.59}, "formation_energy_with_fermi_level_in_mid_gap_eV": 0.63, "growth_for_these_energies": {"favours_the_defect": "most", "chemical_potentials_from_elements_at_0_K_eV": {"F": -3.25, "S": -0.48}, "in_equilibrium_with": ["the phases into which the crystal would decompose, in its place", "elemental Hg", "solid CdS from the Materials Project", "solid HgS from the Materials Project", "solid CdF₂ from the Materials Project"]}}, "structure": {"cell": {"a": 12.447, "b": 7.189, "c": 6.767}, "sites": [["Hg", "4a", 0, 0.1678, 0], ["Cd", "8b", 0.1669, 0.3331, 0.4997], ["S", "4a", 0, 0.1683, 0.6216], ["S", "8b", 0.1679, 0.3351, 0.125]], "relaxed_in": "r²SCAN+rVV10", "starting_structure": "a calculated one from the Alexandria database"}, "ground_state": {"method": "r²SCAN+rVV10", "program": "our DFT code", "energy_above_hull_meV_per_atom": 17, "magnetic_order": "none"}, "notes_on_the_results": {"notes": ["Aligned by the mean electrostatic potential, HSE06's valence-band top lies 0.36 eV below r²SCAN+rVV10's, and its conduction-band bottom 0.27 eV above r²SCAN+rVV10's, whose gap is 0.98 eV with the supercell's settings. These values leave out spin–orbit coupling, which narrows the ground state's gap by 0.02 eV. Unless it is said below, a deep level stays put while those edges move, so its depth changes by that edge's shift.", "The level (+1/−1) takes more than one electron at once (negative U), and there the charge 0 lies 0.21 eV higher by a hydrogen-like estimate.", "At a charge of +1, it has 2 Cd at 2.21 Å, where S had 2 Cd at 2.53 Å and 2 Hg at 2.56 Å (of which 2 Hg are now 3.30 to 3.32 Å away), and lies 0.5 Å off the site. At a charge of −1, it has 2 Cd at 2.19 Å, where S had 2 Cd at 2.53 Å and 2 Hg at 2.56 Å (of which 2 Hg are now 2.90 Å away), and lies 1.3 Å off the site, and 2 Hg atoms have moved 0.7 to 0.8 Å towards the defect's site.", "These energies put the crystal 17 meV per atom above its competing phases of other formulas, which is within the functional's error, so it is taken as level with them, which narrows the chemical potentials' range or fixes them.", "F₂ is taken as no richer than at 1000 K and 1 bar, and all else is at 0 K. With the Fermi level less than 0.18 eV above the valence-band top its energy is below zero, so it would form until it had pushed the Fermi level back."], "on_the_method": {"known_error": "Twenty donors' levels were 0.15 eV from measured ones on average, but the seven deeper than 0.1 eV were 0.4 off and the worst 1.4; formation energies were 0.5 eV off for Schottky and Frenkel pairs, nearly all in halides, and a like calculation of neutral oxygen vacancies was 0.8 eV off."}}, "run_times": {"this_property": ["Our DFT code, r²SCAN single point, 2 runs (12 atoms): 9 s (36 k-points) and 24 s (128 k-points) on 4 vCPUs (AMD EPYC).", "Our DFT code, r²SCAN single point with band energies, 2 runs (12 atoms, 36 k-points): 11 s (bands at 4 k-points) and 29 s (bands at 55 k-points) on 4 vCPUs (AMD EPYC).", "Our DFT code, HSE06 single point (12 atoms, 64 k-points): 2.5 min on 16 vCPUs (Intel Xeon).", "Our DFT code, r²SCAN single point with band energies (12 atoms, 64 k-points, bands at 4 k-points): 25 s on 4 vCPUs (Intel Xeon).", "Our DFT code, r²SCAN DFPT Γ-point phonons, permittivity and Born charges with their ground state (12 atoms, 96 k-points, 336-point k-mesh for the density and further k-points of its own for the field's response): 4.8 min on 16 vCPUs (Intel Xeon).", "pydefect, finite-size charge corrections, 12 runs: 2 to 3 s each on 4 vCPUs (Intel Xeon), summing to 25 s.", "Its runs, timed or not, include those on the perfect crystal, and any on an element, but not those behind its hull of competing phases."]}}